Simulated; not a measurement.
{"material": "amorphous SiO₂/largely crystalline HfO₂ with an oxide layer of 50% Dy and 50% Sn", "family": "dipole layers between amorphous silica and largely crystalline hafnia", "design": {"dopant": "Sn", "codopant": "Dy", "share": 50}, "added_cations_1e14_per_cm2": {"Dy": 3.63, "Sn": 3.63}, "method": "Learned potentials made this structure. NEP89 quenched the two films, and PET-MAD relaxed them, and then, with every mass set to 25 u, melted the middle of the stack at 5000 K, held it at 3200 K for 4.5 ps, cooled it to 1400 K in 9 ps and then to 100 K, and relaxed it. r²SCAN in our DFT code at 500 eV (PAW, Γ point, dipole correction) then relaxed it for up to 12 steps, towards 0.12 eV/Å. Atoms tagged 0 stayed where the potentials put them, and those tagged 2 moved as one body. The undoped stacks' and crystalline oxides' values were calculated beforehand in our DFT code, with the same PAW files. A threshold shift is the vacuum step of a blank, which is the same stack with a layer of HfO₂, less this stack's. The learned potential is poor for open 4f shells, so it melted Y in place of Dy, and only the DFT relaxation tells the two apart. There Dy is trivalent, with its 4f electrons held in the core, so their levels are left out of the gap.", "check_against_measurements": "This method missed its check: for six elements, differences between mean shifts were 0.32 V off, where 0.25 was allowed and predicting no change gives 0.44. That supports a large change's direction, and not its size. The other quantities are unchecked. Measured with Dy alone, in other stacks: about −0.25 V from a 1 nm cap, of which an unknown share reached the interface (Van Elshocht et al., Journal of Vacuum Science and Technology B 27, 209, 2009). No measured shift was compared for Sn.", "limits": "There is no silicon channel, gate metal or fixed charge, and the layer was put at the interface by hand. The potentials have no explicit long-range electrostatics. PET-MAD's energies favour large dipoles more than r²SCAN's do, so it probably exaggerates differences between layers. The slab's free faces can set its gap. The melt's height is fixed by an assumed volume for each oxide, which the added thickness mostly repeats.", "note": "This is one small glass. Its step scatters from glass to glass by 0.6 to 1.2 V, depending on the layer, so only the mean of many is a prediction. A state's shares are as our DFT code divides it among the atoms, and another division would give other shares.", "caution": "Some of these results are doubtful; see the notes after them.", "zero_of_the_shifts": "The blank only adds HfO₂ to HfO₂, which should shift nothing, yet its vacuum step lies 0.26 ± 0.05 V from that of the stack with no layer, for an unknown cause. So the zero of these shifts is unsure by about that much, and those from the blank were mostly more negative than the measured ones. This layer's mean shift is negative from the blank and positive from the stack with no layer, so the calculation doesn't show which way it moves a threshold.", "threshold_shift_of_all_cells_V": {"mean": -0.231, "standard_error": 0.069, "cells": 121, "mean_from_the_stack_with_no_layer": 0.03}, "r2SCAN": {"vacuum_step_hafnia_less_silica_eV": -1.269, "slab_gap_eV": 3.171, "highest_filled_state_shares": {"O": 0.96, "Si": 0.01, "Hf": 0.01, "Sn": 0.0, "Dy": 0.01}, "lowest_empty_state_shares": {"O": 0.55, "Si": 0.01, "Hf": 0.09, "Sn": 0.33, "Dy": 0.01}, "threshold_shift_V": 0.535, "largest_force_left_eV_per_angstrom": 0.116, "dopants": {"Dy": {"effective_coordination_number": 5.83, "oxygen_bond_angstrom": 2.255, "share_of_its_oxygens_on_Si": 0.55, "share_of_its_oxygens_on_Hf": 0.5}, "Sn": {"effective_coordination_number": 5.16, "oxygen_bond_angstrom": 2.057, "share_of_its_oxygens_on_Si": 0.32, "share_of_its_oxygens_on_Hf": 0.74}}, "Si_O_Si_bridges": 40, "oxygens_on_one_Si": 18, "O_O_bonds": 0}, "structure_from_the_learned_potentials": {"cell_angstrom": [10.5, 10.5, 29.0], "elements": "O O Si O O O O O O O Si O O O Si Si O O Si Si O O Si Si O O Si O Si Si O Si Si Si Si Si O Si Si O Si O Si O O O O O Si O O O O O O Si O O O O O O O Si O O Si O O O O O O Hf Hf Hf O O O Hf O O O O O Hf O O O Hf Hf Hf O O O Hf O O O O O Hf O O O O O O O Hf O O O O Hf O Hf O O Hf Hf O O O Hf O O O O O Hf O Hf Hf Hf Hf O Hf O O O Hf O Hf O Sn O Dy O O Dy Sn Dy O Sn O O Sn O O O O O Dy O O", "tags": "1010001011010010111101101000001110001111111110101111000010000010000101112211222121112211111212222121121221212212111112122111222222211112111222211111111111111111111111", "positions_angstrom": [[8.664, 8.607, 9.979], [10.096, 2.97, 5.977], [1.974, 6.299, 13.335], [10.276, 7.886, 8.1], [8.275, 9.634, 7.457], [0.673, 5.413, 7.219], [8.138, 4.938, 10.335], [6.567, 9.819, 5.312], [1.087, 6.23, 9.644], [5.992, 6.124, 14.236], [7.968, 6.648, 6.326], [9.287, 2.102, 12.67], [10.433, 0.871, 7.522], [6.603, 4.826, 8.318], [1.843, 9.148, 13.698], [10.237, 1.318, 5.967], [4.451, 3.26, 13.415], [3.191, 1.193, 15.621], [8.034, 1.707, 11.749], [1.46, 4.949, 10.521], [8.426, 7.992, 5.47], [3.996, 2.168, 11.062], [5.139, 2.948, 11.966], [3.906, 7.888, 7.876], [10.061, 9.323, 18.246], [9.047, 0.356, 5.343], [1.273, 0.52, 8.353], [5.052, 3.951, 6.497], [8.095, 9.594, 5.844], [8.754, 8.41, 8.409], [5.65, 4.157, 10.941], [5.226, 7.927, 10.656], [3.26, 2.642, 9.701], [2.573, 0.771, 5.813], [4.541, 2.48, 6.947], [5.128, 10.182, 5.977], [0.758, 5.756, 14.252], [7.353, 5.391, 14.881], [7.908, 9.09, 11.314], [8.459, 8.236, 12.586], [6.549, 5.113, 9.958], [6.335, 9.088, 10.952], [0.363, 9.116, 16.45], [2.674, 4.153, 9.837], [4.366, 7.189, 16.316], [2.347, 10.496, 7.248], [6.511, 2.047, 12.152], [4.578, 6.407, 7.727], [9.149, 3.767, 9.901], [0.063, 4.014, 10.753], [6.076, 6.613, 10.22], [8.479, 2.351, 10.288], [7.896, 7.128, 7.895], [5.435, 1.147, 6.659], [3.135, 2.264, 6.151], [9.962, 4.317, 6.939], [8.337, 0.129, 11.552], [4.354, 2.448, 8.554], [2.32, 7.533, 7.637], [6.473, 6.124, 5.969], [8.878, 5.3, 6.216], [1.109, 0.936, 5.132], [4.238, 8.339, 9.414], [0.96, 6.769, 8.113], [9.624, 3.639, 8.386], [4.681, 8.892, 6.862], [5.628, 5.337, 7.12], [1.918, 1.818, 9.26], [3.78, 10.468, 5.053], [1.577, 10.376, 12.739], [8.176, 6.672, 15.588], [0.812, 10.197, 9.631], [5.745, 5.698, 21.936], [7.0, 2.196, 23.518], [0.912, 5.914, 19.843], [5.394, 2.147, 19.808], [8.468, 5.7, 22.123], [5.746, 2.197, 21.935], [5.708, 0.448, 23.892], [4.682, 5.3, 15.733], [5.706, 7.453, 23.892], [2.025, 9.102, 17.283], [4.501, 0.412, 20.409], [2.176, 5.773, 18.023], [0.453, 3.949, 23.884], [9.584, 7.449, 22.411], [9.077, 9.16, 16.122], [2.051, 7.68, 19.715], [4.347, 9.489, 18.206], [3.383, 7.729, 18.004], [10.038, 2.131, 16.511], [7.002, 9.195, 23.518], [6.808, 0.753, 19.423], [3.22, 2.199, 22.132], [5.748, 9.194, 21.934], [9.583, 3.949, 22.41], [0.454, 0.448, 23.885], [1.752, 0.515, 19.358], [8.47, 9.198, 22.124], [1.809, 3.958, 19.886], [6.354, 8.967, 14.429], [4.332, 7.451, 22.422], [0.638, 3.105, 15.089], [8.15, 7.447, 23.94], [2.895, 3.949, 23.944], [9.476, 2.167, 18.583], [5.707, 3.951, 23.893], [9.766, 3.943, 20.329], [8.147, 3.949, 23.936], [1.745, 9.198, 23.517], [4.468, 3.958, 20.329], [0.453, 7.448, 23.885], [4.872, 7.387, 19.807], [0.274, 7.441, 16.727], [8.612, 4.176, 18.657], [3.056, 4.068, 15.968], [8.475, 0.237, 18.422], [0.496, 5.693, 21.928], [4.499, 7.716, 12.055], [1.746, 5.696, 23.516], [7.002, 5.699, 23.517], [10.075, 5.643, 18.425], [7.373, 8.956, 18.647], [3.314, 9.145, 14.357], [9.583, 0.45, 22.412], [3.218, 9.201, 22.132], [2.894, 0.449, 23.947], [3.218, 5.7, 22.13], [0.493, 2.197, 21.93], [8.149, 0.447, 23.939], [4.334, 0.45, 22.423], [9.809, 0.383, 20.309], [5.741, 5.452, 19.637], [0.721, 9.249, 19.866], [5.683, 9.393, 19.664], [4.334, 3.951, 22.42], [8.308, 4.658, 13.855], [4.764, 7.894, 14.015], [6.536, 4.562, 16.023], [0.495, 9.194, 21.93], [8.466, 2.198, 22.123], [1.747, 2.198, 23.516], [2.892, 7.449, 23.945], [0.594, 2.238, 19.803], [3.385, 6.141, 14.114], [2.65, 2.625, 14.401], [6.818, 3.562, 19.386], [10.268, 3.983, 13.229], [4.685, 5.085, 17.943], [10.0, 7.498, 20.286], [0.636, 5.337, 16.38], [2.569, 0.65, 17.427], [8.802, 7.45, 17.844], [1.822, 5.324, 12.028], [3.009, 3.877, 18.181], [8.34, 1.108, 16.678], [0.702, 9.047, 14.824], [8.206, 8.422, 14.543], [3.986, 2.1, 18.294], [1.704, 7.779, 12.806], [1.361, 2.615, 17.747], [7.483, 5.935, 18.832], [9.27, 4.022, 16.748], [0.63, 1.041, 11.416], [1.609, 2.643, 12.704], [0.578, 0.37, 16.583]]}, "structure_after_r2SCAN": {"cell_angstrom": [10.5, 10.5, 29.0], "elements": "O O Si O O O O O O O Si O O O Si Si O O Si Si O O Si Si O O Si O Si Si O Si Si Si Si Si O Si Si O Si O Si O O O O O Si O O O O O O Si O O O O O O O Si O O Si O O O O O O Hf Hf Hf O O O Hf O O O O O Hf O O O Hf Hf Hf O O O Hf O O O O O Hf O O O O O O O Hf O O O O Hf O Hf O O Hf Hf O O O Hf O O O O O Hf O Hf Hf Hf Hf O Hf O O O Hf O Hf O Sn O Dy O O Dy Sn Dy O Sn O O Sn O O O O O Dy O O", "tags": "1010001011010010111101101000001110001111111110101111000010000010000101112211222121112211111212222121121221212212111112122111222222211112111222211111111111111111111111", "positions_angstrom": [[8.647, 8.623, 9.969], [10.096, 2.97, 5.977], [1.92, 6.299, 13.209], [10.276, 7.886, 8.1], [8.275, 9.634, 7.457], [0.673, 5.413, 7.219], [8.164, 5.023, 10.288], [6.567, 9.819, 5.312], [1.094, 6.238, 9.635], [5.946, 6.094, 14.006], [7.968, 6.648, 6.326], [9.285, 2.062, 12.75], [10.433, 0.871, 7.522], [6.603, 4.826, 8.318], [1.708, 9.073, 13.615], [10.237, 1.318, 5.967], [4.443, 3.358, 13.373], [3.133, 1.086, 15.321], [8.031, 1.736, 11.803], [1.471, 4.924, 10.447], [8.426, 7.992, 5.47], [4.048, 2.197, 11.05], [5.172, 3.004, 11.939], [3.906, 7.888, 7.876], [10.046, 9.214, 17.979], [9.047, 0.356, 5.343], [1.273, 0.52, 8.353], [5.052, 3.951, 6.497], [8.095, 9.594, 5.844], [8.754, 8.41, 8.409], [5.695, 4.198, 10.925], [5.198, 7.975, 10.644], [3.262, 2.625, 9.701], [2.573, 0.771, 5.813], [4.541, 2.48, 6.947], [5.128, 10.182, 5.977], [0.68, 5.772, 14.102], [7.315, 5.343, 14.601], [7.856, 9.138, 11.265], [8.38, 8.262, 12.526], [6.564, 5.174, 9.944], [6.292, 9.162, 10.89], [0.291, 8.966, 16.295], [2.686, 4.144, 9.761], [4.37, 6.986, 16.106], [2.347, 10.496, 7.248], [6.51, 2.079, 12.193], [4.578, 6.407, 7.727], [9.131, 3.81, 9.882], [0.065, 4.026, 10.685], [6.069, 6.666, 10.216], [8.472, 2.425, 10.36], [7.896, 7.128, 7.895], [5.435, 1.147, 6.659], [3.135, 2.264, 6.151], [9.962, 4.317, 6.939], [8.32, 0.168, 11.503], [4.354, 2.448, 8.554], [2.32, 7.533, 7.637], [6.473, 6.124, 5.969], [8.878, 5.3, 6.216], [1.109, 0.936, 5.132], [4.21, 8.362, 9.402], [0.96, 6.769, 8.113], [9.624, 3.639, 8.386], [4.681, 8.892, 6.862], [5.628, 5.337, 7.12], [1.925, 1.796, 9.268], [3.78, 10.468, 5.053], [1.521, 10.397, 12.772], [8.117, 6.586, 15.388], [0.806, 10.168, 9.607], [5.651, 5.525, 21.577], [6.906, 2.023, 23.158], [0.887, 5.788, 19.538], [5.35, 1.961, 19.434], [8.374, 5.527, 21.764], [5.652, 2.024, 21.576], [5.614, 0.274, 23.533], [4.65, 5.076, 15.423], [5.612, 7.28, 23.533], [1.952, 8.984, 17.029], [4.48, 0.247, 20.062], [2.186, 5.643, 17.797], [0.359, 3.776, 23.525], [9.491, 7.276, 22.051], [8.93, 9.048, 16.077], [2.001, 7.561, 19.449], [4.282, 9.35, 17.85], [3.325, 7.572, 17.729], [9.953, 2.004, 16.067], [6.908, 9.022, 23.158], [6.672, 0.602, 18.76], [3.127, 2.026, 21.772], [5.655, 9.021, 21.575], [9.489, 3.776, 22.05], [0.36, 0.275, 23.526], [1.713, 0.391, 19.045], [8.376, 9.025, 21.764], [1.69, 3.807, 19.611], [6.246, 8.957, 14.427], [4.238, 7.278, 22.063], [0.65, 3.06, 14.785], [8.056, 7.274, 23.581], [2.801, 3.776, 23.585], [9.337, 1.923, 18.115], [5.613, 3.778, 23.533], [9.594, 3.652, 19.967], [8.054, 3.776, 23.577], [1.651, 9.024, 23.158], [4.362, 3.78, 19.95], [0.359, 7.276, 23.526], [4.795, 7.219, 19.405], [0.241, 7.285, 16.564], [8.518, 3.965, 18.27], [2.956, 3.957, 15.734], [8.36, 0.025, 17.775], [0.402, 5.52, 21.569], [4.458, 7.786, 12.034], [1.652, 5.523, 23.157], [6.908, 5.526, 23.158], [10.044, 5.38, 18.16], [7.338, 8.753, 18.367], [3.12, 8.989, 14.386], [9.49, 0.276, 22.052], [3.124, 9.028, 21.772], [2.8, 0.276, 23.588], [3.125, 5.527, 21.771], [0.399, 2.024, 21.57], [8.056, 0.274, 23.58], [4.24, 0.276, 22.064], [9.766, 0.26, 19.979], [5.686, 5.262, 19.284], [0.706, 9.16, 19.56], [5.634, 9.237, 19.281], [4.241, 3.778, 22.061], [8.268, 4.7, 13.512], [4.673, 7.853, 14.012], [6.533, 4.4, 15.675], [0.401, 9.021, 21.57], [8.372, 2.025, 21.764], [1.653, 2.025, 23.157], [2.799, 7.276, 23.586], [0.423, 2.058, 19.434], [3.321, 6.091, 13.97], [2.602, 2.554, 14.156], [6.759, 3.404, 19.121], [10.253, 4.042, 13.021], [4.66, 4.823, 17.604], [9.92, 7.328, 19.912], [0.647, 5.137, 16.168], [2.519, 0.511, 17.111], [8.812, 7.252, 17.705], [1.822, 5.274, 11.953], [2.947, 3.709, 17.962], [8.25, 1.01, 16.068], [0.456, 8.882, 14.63], [8.084, 8.376, 14.455], [3.902, 1.926, 17.963], [1.643, 7.764, 12.633], [1.258, 2.53, 17.446], [7.416, 5.722, 18.463], [9.232, 3.888, 16.366], [0.555, 0.98, 11.368], [1.634, 2.616, 12.424], [0.504, 0.254, 16.309]]}, "notes_on_the_results": {"known_limit": "Where our DFT code holds a lanthanide's 4f shell in the core, it uses pslibrary's PAW files with an added f projector. That projector was set by agreement with VASP, so a repeat in VASP isn't wholly independent. "}, "run_times": ["melt and quench of 2 cells with the learned potential PET-MAD, 64 runs (166 atoms): 2,540 to 7,335 s each on 4 vCPUs (AMD EPYC, Intel Xeon).", "r²SCAN relaxation in our DFT code, 127 runs (166 atoms): 110 to 2,167 s each on 16 vCPUs (AMD EPYC, Intel Xeon).", "HSE06 single point in our DFT code, 3 runs (166 atoms): 571 to 743 s each on 16 vCPUs (AMD EPYC)."]}